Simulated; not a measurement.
{"formula": "RbMgBO3", "space_group": "P2_13", "property": "Pockels effect", "method": {"name": "r²SCAN perturbation theory for χ⁽²⁾, the Raman tensors, the Born charges and the vibrations at Γ, in a clamped cell at 0 K and at low optical frequency", "program": "The DFT code, with our own scripts for combining those by Veithen, Gonze and Ghosez's formula", "known_error": "In our tests on ten bulk crystals with gaps over 1.5 eV in r²SCAN, a main entry was typically 16% from the measured one and 0.6 to 1.3 times it, but three or four times off against films of AlN and GaN, and other entries were rougher."}, "notes": ["r is in Voigt's notation, with x, y and z along a, b and c. Symmetry gives the entries that aren't listed, and all change sign in the inverted crystal.", "Each largest value is over all polarisations of the light and directions of the field. The field's sense, which isn't given, is the one that makes r positive, and its parts' signs follow that.", "A field E changes the refractive index n by −n³rE/2.", "A direction in square brackets is a lattice vector's.", "The remaining notes are on the crystal's structure and ground state.", "The gap in r²SCAN is typically 20 to 30% too narrow, by our tests."], "structure": {"cell": {"a": 6.936}, "sites": [["Rb", "4a", 0.1079, 0.1079, 0.1079], ["Mg", "4a", 0.39, 0.39, 0.39], ["B", "4a", 0.8531, 0.8531, 0.8531], ["O", "12b", 0.0002, 0.347, 0.7797]], "relaxed_in": "r²SCAN", "starting_structure": "a calculated one from the Materials Project"}, "values": {"largest_r_pm_per_V": 0.17, "largest_n3r_pm_per_V": 0.68, "largest_n3r_over_the_permittivity_along_the_field_pm_per_V": 0.12, "of_the_largest_r": {"light_polarised": "along [111]", "field": "along [111]", "electrons_part_pm_per_V": 0.2, "ions_part_pm_per_V": -0.03, "clamped_permittivity_along_the_field": 5.86, "vibrations_that_give_most": [{"frequency_cm-1": 270, "part_pm_per_V": 0.06, "kinetic_energy": "71% on O, 17% on B and 11% on Mg"}, {"frequency_cm-1": 89, "part_pm_per_V": -0.05, "kinetic_energy": "96% on Rb"}, {"frequency_cm-1": 355, "part_pm_per_V": -0.05, "kinetic_energy": "70% on Mg and 26% on O"}]}, "r_pm_per_V": {"r41": -0.15}, "electrons_parts_pm_per_V": {"r41": -0.18}, "ions_parts_pm_per_V": {"r41": 0.02}, "refractive_index": 1.571}, "ground_state": {"method": "r²SCAN", "program": "dft", "energy_above_hull_meV_per_atom": 0, "magnetic_order": "none"}, "notes_on_the_results": {"notes": ["The electrons' response keeps r²SCAN's own gap, which is about 5.1 eV on its k-mesh, though a mesh can miss the band edges. The cell is clamped, as above its acoustic resonances, so the part that a piezoelectric strain adds is left out.", "The product n³r is largest for about the same light and field as r.", "The ratio of n³r to the clamped permittivity along the field is largest for about the same light and field as r."]}, "run_times": {"this_property": ["r²SCAN DFPT Raman tensors and χ⁽²⁾ with their ground state (24 atoms, 3×3×3 k-mesh, further k-points of its own for the field's response): 34 s on 16 vCPUs (AMD EPYC).", "r²SCAN DFPT Γ-point phonons, permittivity and Born charges with their ground state (24 atoms, 32 k-points, further k-points of its own for the field's response): 34 s on 16 vCPUs (AMD EPYC).", "Together these used 18 vCPU-minutes."]}}